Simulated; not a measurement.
{"formula": "CrMn6SnN2", "space_group": "P4/mmm", "property": "magnetic moments under pressure", "method": {"name": "r²SCAN, from cells of slightly less and more volume with the shape and atoms relaxed, at 0 K", "program": "dft", "known_error": "In our tests of r²SCAN on three strongly magnetic metals, the net moment's fall with pressure was within 12% of the measured one in two of them, but three times too small in YFe₂, and in 29 crystals whose d ln m/d ln V was 1 or more, another meta-GGA found no magnetic order in half, and typically differed by a factor of two in the rest."}, "notes": ["r²SCAN can give V, Cr or Mn moments that are too large, or that the real metal lacks, and may then make it far too soft. In one test, on ten metals in which a third or more of the atoms were of those elements and had at least 1 μB, three bulk moduli were 24 to 43% below the measured ones, and the rest within 18%.", "The values leave out spin–orbit coupling.", "The remaining notes are on the crystal's structure and ground state.", "r²SCAN can give a metal moments that are too large, or that the real one lacks, and can choose the wrong order.", "r²SCAN's large moments on Mn made several metals' volumes over 5% too large in our tests."], "caution": "The crystal's structure or ground state is in some doubt; see the notes after the results.", "values": {"log_moment_slope_with_log_volume": 0.78, "hydrostatic_bulk_modulus_GPa": 105}, "structure": {"cell": {"a": 4.074, "c": 7.934}, "sites": [["Cr", "1a", 0, 0, 0], ["Mn", "1b", 0, 0, 0.5], ["Mn", "1c", 0.5, 0.5, 0], ["Mn", "4i", 0, 0.5, 0.243], ["Sn", "1d", 0.5, 0.5, 0.5], ["N", "2g", 0, 0, 0.2498]], "relaxed_in": "r²SCAN", "starting_structure": "a calculated one, made by putting other elements into a structure from the Materials Project or the Crystallography Open Database and relaxing it with the learned potential PET-OMat"}, "ground_state": {"method": "r²SCAN", "program": "dft", "energy_above_hull_meV_per_atom": 37, "magnetic_order": "ferrimagnetic"}, "notes_on_the_results": {"notes": ["With 2% less and more volume (steps of 0.02 in ln V), and the shape and atoms relaxed, in the same magnetic order, the pressure changes by +2.20 and −2.01 GPa, which is a bulk modulus of 105 GPa. Each 1% of volume changes a by 0.35% and c by 0.31%.", "The integral of the spin density's size, which is 2.64 μB per atom, changes by −1.58% when squeezed and by +1.53% when stretched, so d ln m/d ln V is 0.78. The net moment changes by −0.011 and +0.026 μB per formula unit.", "The remaining notes are on the crystal's structure and ground state.", "In its magnetic order, a distortion strains the crystal by up to 1.4% and shifts atoms by up to 0.06 Å, which is averaged out in the structure that is given."]}, "run_times": {"this_property": ["r²SCAN relaxation in a fixed cell, 6 runs (10 atoms, 648 k-points, spin-polarised): from 19 s (1 step) to 53 s (4 steps) on 16 vCPUs, summing to 3.2 min."]}}